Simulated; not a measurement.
{"formula": "Mg2SnSiN4", "space_group": "I-42m", "property": "band gap", "method": {"name": "HSE06, without phonons or spin–orbit coupling, but for the values that name the coupling", "program": "dft", "known_error": "In our tests on 150 semiconductors to which it gave 1 to 4 eV, HSE06 missed the measured gap by 0.3 eV on average, and was up to about 1 eV too narrow in ionic ones."}, "notes": ["The change that spin–orbit coupling makes to the gap is from HSE06 made self-consistent with it.", "Coordinates of k are in the reciprocal axes of the conventional cell."], "values": {"band_gap_eV": 2.67, "gap_type": "indirect", "valence_top_at": "zone-boundary point k = (0.5, 0.5, 0)", "conduction_bottom_at": "Γ", "least_direct_gap_eV": 3.18, "least_direct_gap_at": "Γ", "band_gap_with_spin_orbit_eV": 2.67, "least_direct_gap_with_spin_orbit_eV": 3.18}, "structure": {"cell": {"a": 4.511, "c": 9.482}, "sites": [["Mg", "4d", 0, 0.5, 0.25], ["Sn", "2a", 0, 0, 0], ["Si", "2b", 0, 0, 0.5], ["N", "8i", 0.2196, 0.2196, 0.3866]], "relaxed_in": "r²SCAN", "starting_structure": "a calculated one from the Alexandria database"}, "ground_state": {"method": "r²SCAN", "program": "dft", "energy_above_hull_meV_per_atom": 74, "band_gap_eV": 1.82, "band_gap_with_spin_orbit_eV": 1.82, "magnetic_order": "none"}, "run_times": {"this_property": ["HSE06 single point with band energies, 2 runs (8 atoms, bands at 1 k-point): 10 s (75 k-points) and 15 s (5×5×5 k-mesh) on 16 vCPUs.", "HSE06+SOC single point with band energies (8 atoms, 75 k-points, bands at 1 k-point): 43 s on 16 vCPUs (AMD EPYC).", "Together these used 18 vCPU-minutes."]}}